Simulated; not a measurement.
{"series": "The close-packed steps (A and B in turn) between (0001) terraces, on the (01-16) faces of hcp crystals", "what_changes": "the crystal", "about": "These values are gathered from the members' own records, and the series may have further members that aren't given here. A pair of members is compared in the methods that have both. The methods disagree on it if two put it in opposite orders, each by more than any stated margin, and it's otherwise too close to tell if one is within that margin. Signs are counted likewise. A percentage is null where the mean size is within the margin. Agreement between methods doesn't show that they're right.", "quantities": [{"quantity": "the step's energy, in meV/Å", "methods_and_checks": [{"for": ["Co"], "about": "Single points in VASP on PBEsol's structures, each stretched to the method's own bulk lattice, at 0 K and with no reconstruction. The slabs are about 18 Å thick, with 0.3 eV of smearing. The method missed our check against 13 measured step energies: r²SCAN+rVV10 was within 20% on Cu, Ag, Pt and Pb, but far off on TiN(111) and Nb(110). Its dipoles were 28% and 76% under two measured ones. For cobalt, r²SCAN+rVV10 may be unreliable. Unlike PBEsol, RPBE and the LDA, it puts the fcc crystal below the hcp one in our runs, and its energies of steps on fcc Co(100) are 53 to 71% above PBEsol's."}, {"for": ["Ru", "Ti"], "about": "Single points in VASP on PBEsol's structures, each stretched to the method's own bulk lattice, at 0 K and with no reconstruction. The slabs are about 18 Å thick, with 0.3 eV of smearing. The method missed our check against 13 measured step energies: r²SCAN+rVV10 was within 20% on Cu, Ag, Pt and Pb, but far off on TiN(111) and Nb(110). Its dipoles were 28% and 76% under two measured ones."}], "members": [{"member": "Co", "r²SCAN+rVV10": 190.3, "PBEsol": 193.9, "RPBE": 154.8, "LDA": 207.4}, {"member": "Ru", "r²SCAN+rVV10": 230.7, "PBEsol": 231.8, "RPBE": 188.7, "LDA": 242.8}, {"member": "Ti", "note": "In r²SCAN+rVV10, spin lowers the thinner slab by 119 meV for each period of step, so that method's values, which are without spin, aren't of its lowest state. The other methods weren't tried with spin.", "r²SCAN+rVV10": 82.6, "PBEsol": 87.1, "RPBE": 72.6, "LDA": 92.7}], "agreement": {"margin": 3.0, "all methods": {"on_each_member's_sign": {"agree": 3, "disagree": 0}, "on_each_pair's_order": {"agree": 3, "disagree": 0}}, "PBEsol against r²SCAN+rVV10": {"on_each_member's_sign": {"agree": 3, "disagree": 0}, "on_each_pair's_order": {"agree": 3, "disagree": 0}, "mean_difference": 3.07, "mean_absolute_difference_as_percent_of_the_mean_size": 1.8, "mean_absolute_difference_in_changes_between_members_as_percent_of_their_mean_size": 2.3}, "RPBE against r²SCAN+rVV10": {"on_each_member's_sign": {"agree": 3, "disagree": 0}, "on_each_pair's_order": {"agree": 3, "disagree": 0}, "mean_difference": -29.2, "mean_absolute_difference_as_percent_of_the_mean_size": 17.4, "mean_absolute_difference_in_changes_between_members_as_percent_of_their_mean_size": 21.6}, "LDA against r²SCAN+rVV10": {"on_each_member's_sign": {"agree": 3, "disagree": 0}, "on_each_pair's_order": {"agree": 3, "disagree": 0}, "mean_difference": 13.1, "mean_absolute_difference_as_percent_of_the_mean_size": 7.8, "mean_absolute_difference_in_changes_between_members_as_percent_of_their_mean_size": 4.7}}}, {"quantity": "the step's dipole, in debye for each period", "methods_and_checks": [{"for": ["Co"], "about": "Single points in VASP on PBEsol's structures, each stretched to the method's own bulk lattice, at 0 K and with no reconstruction. The slabs are about 18 Å thick, with 0.3 eV of smearing. The method missed our check against 13 measured step energies: r²SCAN+rVV10 was within 20% on Cu, Ag, Pt and Pb, but far off on TiN(111) and Nb(110). Its dipoles were 28% and 76% under two measured ones. For cobalt, r²SCAN+rVV10 may be unreliable. Unlike PBEsol, RPBE and the LDA, it puts the fcc crystal below the hcp one in our runs, and its energies of steps on fcc Co(100) are 53 to 71% above PBEsol's."}, {"for": ["Ru", "Ti"], "about": "Single points in VASP on PBEsol's structures, each stretched to the method's own bulk lattice, at 0 K and with no reconstruction. The slabs are about 18 Å thick, with 0.3 eV of smearing. The method missed our check against 13 measured step energies: r²SCAN+rVV10 was within 20% on Cu, Ag, Pt and Pb, but far off on TiN(111) and Nb(110). Its dipoles were 28% and 76% under two measured ones."}], "members": [{"member": "Co", "r²SCAN+rVV10": 0.197, "PBEsol": 0.19, "RPBE": 0.178, "LDA": 0.176}, {"member": "Ru", "r²SCAN+rVV10": 0.207, "PBEsol": 0.202, "RPBE": 0.188, "LDA": 0.196}, {"member": "Ti", "note": "In r²SCAN+rVV10, spin lowers the thinner slab by 119 meV for each period of step, so that method's values, which are without spin, aren't of its lowest state. The other methods weren't tried with spin.", "PBEsol": 0.355, "RPBE": 0.354, "LDA": 0.334}]}]}